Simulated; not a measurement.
{"formula": "SrMg2Ni9", "space_group": "R-3m", "property": "relaxed structure and formation energy", "method": {"name": "r²SCAN", "program": "dft", "known_error": "On magnetic metals in our tests, it missed measured formation enthalpies by 0.08 eV per atom and volumes by 2% on average. Its competing phases and elements may have used any of our builds. Put on one zero, their energies agreed within 0.13 meV per atom in nine of ten, but about one magnetic run in fifty ended in another state."}, "notes": ["A learned potential took the relaxation's first steps, and DFT finished it. No distortion of lower symmetry was looked for, except any that an order of spins or orbitals brings, so the crystal may be unstable against one.", "The hull is built from a list of measured and predicted phases of these elements, in the same method. Most of those were relaxed by a learned potential and then loosely by DFT, which in a few left the potential's cell as it was.", "In our tests the cohesive energies of 22 transition metals missed by 0.4 eV per atom on average, and a compound carries its elements' errors in proportion.", "The states at the Fermi level are averaged over about 0.1 eV.", "A label such as Ni1 counts that element's sites, in the structure's order.", "Our list of phases has no other structure of this formula, so none was compared.", "r²SCAN can give a metal moments that are too large, or that the real one lacks, and can choose the wrong order."], "values": {"formation_energy_eV_per_atom": -0.061, "energy_above_hull_meV_per_atom": 33, "cohesive_energy_eV_per_atom": 3.98, "band_gap_eV": 0.0, "states_at_fermi_level_per_eV_per_atom": 0.78, "unenhanced_sommerfeld_coefficient_mJ_per_K2_per_mol_of_atoms": 1.83, "density_g_per_cm3": 6.85, "volume_Å3_per_atom": 13.43, "magnetic_order": "ferromagnetic", "kind_of_order_is_decided_in_this_method": true, "net_moment_μB_per_formula_unit": 3.91, "dimensions_of_bonding": 3, "is_polar": false, "nearest_neighbours_Å": {"Ni–Ni": 2.38, "Mg–Ni": 2.8, "Sr–Ni": 2.82}, "neighbours": {"Sr": "18 Ni (6 at 2.82 and 12 at 3.15 Å) and 2 Mg at 3.38 Å", "Mg": "12 Ni (3 at 2.80, 6 at 2.81 and 3 at 2.87 Å), 3 Mg at 3.01 Å and 1 Sr at 3.38 Å", "Ni1": "6 Ni at 2.38 Å and 6 Mg at 2.87 Å [icosahedron]", "Ni2": "9 Ni (6 at 2.44 and 3 at 2.82 Å) and 3 Sr at 2.82 Å", "Ni3": "7 Ni at 2.38 to 2.46 Å, 3 Mg (1 at 2.80 and 2 at 2.81 Å) and 2 Sr at 3.15 Å [icosahedron]"}, "lowest_mixture_of_other_formulas": [{"formula": "MgNi2", "space_group": "P6_3/mmc", "share_of_atoms": 0.5, "formation_energy_eV_per_atom": -0.167, "structure_is_from": "the Materials Project"}, {"formula": "Ni", "share_of_atoms": 0.292}, {"formula": "Sr2Ni3", "space_group": "P-3m1", "share_of_atoms": 0.208, "formation_energy_eV_per_atom": -0.048, "structure_is_from": "OQMD"}], "energy_above_that_mixture_meV_per_atom": 33}, "structure": {"cell": {"a": 4.884, "c": 23.397}, "sites": [["Sr", "3a", 0, 0, 0], ["Mg", "6c", 0, 0, 0.1444], ["Ni", "3b", 0, 0, 0.5], ["Ni", "6c", 0, 0, 0.3337], ["Ni", "18h", 0.1651, 0.8349, 0.2483]], "relaxed_in": "r²SCAN", "before_relaxation": {"source": "a calculated one, made by putting other elements into a structure from the Materials Project or the Crystallography Open Database and relaxing it with the learned potential PET-OMat", "space_group": "R-3m", "cell": {"a": 4.91, "c": 23.604}, "sites": [["Sr", "3a", 0, 0, 0], ["Mg", "6c", 0, 0, 0.1443], ["Ni", "3b", 0, 0, 0.5], ["Ni", "6c", 0, 0, 0.3335], ["Ni", "18h", 0.1652, 0.8348, 0.248]]}}, "notes_on_the_results": {"notes": ["The formation energy is relative to fcc Sr (ferromagnetic in r²SCAN, unlike the real metal; the moments lower that metal by about 8 meV per Sr atom), hcp Mg and ferromagnetic fcc Ni.", "The relaxed crystal is itself among the listed phases, one built by analogy with a form of CaMg₂Ni₉."]}, "run_times": {"relaxation_and_ground_state": ["The learned potential PET-OMat, first guess at the structure, which DFT may not use (12 atoms): 11 s on 4 vCPUs (Intel Xeon).", "r²SCAN single point, 9 runs (12 atoms): from 9 s (196 k-points, light settings) to 29 s (196 k-points, spin-polarised, light settings) on 4 vCPUs, summing to 2.8 min.", "r²SCAN single point, 10 runs (spin-polarised): from 8 s (24 atoms, 98 k-points, light settings) to 36 s (24 atoms, 128 k-points, light settings) on 16 vCPUs (AMD EPYC), summing to 3.3 min.", "r²SCAN relaxation, 2 runs (spin-polarised): 16 s (12 atoms, 256 k-points, 6 steps) and 65 s (24 atoms, 392 k-points, 4 steps) on 16 vCPUs (AMD EPYC).", "r²SCAN single point with band energies (12 atoms, 784 k-points, bands at 154 k-points, spin-polarised): 31 s on 16 vCPUs (AMD EPYC).", "Together these used 94 vCPU-minutes."]}}